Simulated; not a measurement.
{"formula": "Zn4Ga", "space_group": "C2/m", "property": "Bader charges", "method": {"name": "r²SCAN, with Bader's analysis of the density", "program": "our DFT code", "known_error": "In our tests on over 100 crystals, our DFT code's and VASP's mean charges of an element differed by 0.01 e in the median, and by about 0.3 e at most, in perchlorates, where our DFT code's match a calculation with all the electrons."}, "notes": ["A Bader charge is not an oxidation state: in a salt it's usually smaller, and in an alloy it also counts how the atoms share the space.", "Our own script averages the atoms' charges, and gives any maximum of the density on a bond between two like atoms of a non-metal or metalloid to those atoms.", "Electrons between the atoms, as in an electride, count as an atom's unless the density has a maximum there."], "structure": {"cell": {"a": 8.193, "b": 3.765, "c": 5.981, "beta": 123.69}, "sites": [["Zn", "4i", 0.193, 0, 0.7891], ["Zn", "4i", 0.3956, 0, 0.5925], ["Ga", "2a", 0, 0, 0]], "relaxed_in": "r²SCAN", "starting_structure": "a calculated one from the Alexandria database"}, "values": {"mean_charges_e": {"Zn": 0.02, "Ga": -0.09}, "mean_basin_volumes_Å3": {"Zn": 14.9, "Ga": 17.1}}, "ground_state": {"method": "r²SCAN", "program": "our DFT code", "energy_above_hull_meV_per_atom": 47, "magnetic_order": "none"}, "run_times": {"this_property": ["Our DFT code, r²SCAN single point with Bader charges (5 atoms, 1,080 k-points): 25 s on 4 vCPUs (AMD EPYC)."]}}